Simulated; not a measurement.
{"formula": "NiIr2Pt", "space_group": "I-4m2", "property": "optical response and colour of a metal", "method": {"name": "r²SCAN", "program": "dft", "known_error": "In our tests on 21 metals, its reflectance near 633 nm missed the measured one by 4 percentage points in the median, but by 19 to 28 in copper, TiN and AuAl₂, and in an earlier test by 38 in VN."}, "notes": ["The spectrum is that of independent particles, without local fields or spin–orbit coupling. The free electrons' damping isn't calculated, but taken as 0.1 eV. The transitions between bands are smeared by 0.1 eV, and their lifetimes, which would smooth peaks and dips, are left out.", "A reflectance is a flat surface's at normal incidence, and the colour is that of its mirror reflection in daylight. They and ε are means over polarisations. The film is free-standing and has that mean ε, and the sunlight is AM1.5G. The sphere is far smaller than the wavelength, and a value for a range is a mean over photon energy.", "These are the figures of the magnetic order that is given, and can change much with that order. The plasma energy and colour can be far off if the moments are false.", "The lowest plasmon is taken as the first energy at which ε₁ rises through zero with an ε₂ under 2, or under 5 if that zero is sharp.", "The remaining notes are on the crystal's structure and ground state.", "r²SCAN can give a metal moments that are too large, or that the real one lacks, and can choose the wrong order."], "values": {"unscreened_plasma_energy_of_free_electrons_eV": 5.65, "least_unscreened_plasma_energy_over_polarisations_eV": 3.68, "polarisation_of_plasmon_and_onset": "across c", "lowest_plasmon_eV": null, "interband_onset_eV": null, "reflectance_percent": {"450 nm": 74, "550 nm": 75, "633 nm": 75, "650 nm": 75}, "permittivity_at_633_nm": {"ε1": -23, "ε2": 42}, "interband_ε2": {"0.5 eV": 129, "0.75 eV": 96, "1 eV": 80, "1.25 eV": 78, "1.5 eV": 62, "2 eV": 40, "3 eV": 16, "5 eV": 6.6}, "plasmonic_quality_−ε1/ε2_at_633_nm": 0.54, "colour_CIELAB": {"L*": 89, "a*": -1, "b*": 1, "C*": 1}, "sunlight_absorbed_by_an_opaque_piece_percent": 24, "daylight_through_a_10_nm_film_percent": 9, "width_of_hyperbolic_range_eV": 0.0, "absorption_of_a_small_sphere_in_water_um2_per_um3": {"400 to 700 nm": 7.7, "700 to 1350 nm": 1.9}, "mean_interband_ε2_from_800_to_2500_nm": 86}, "structure": {"cell": {"a": 3.798, "c": 7.566}, "sites": [["Ni", "2a", 0, 0, 0], ["Ir", "2b", 0, 0, 0.5], ["Ir", "2c", 0, 0.5, 0.25], ["Pt", "2d", 0, 0.5, 0.75]], "relaxed_in": "r²SCAN", "starting_structure": "a calculated one from the Alexandria database"}, "ground_state": {"method": "r²SCAN", "program": "dft", "energy_above_hull_meV_per_atom": 66, "magnetic_order": "ferromagnetic"}, "notes_on_the_results": {"notes": ["The free electrons' plasma energy is 5.65 eV (6.4 across c and 3.7 along c). The plasmon is given for light polarised across c, where the crystal conducts best. That polarisation's ε₁ first rises through zero at 7.39 eV, but with an ε₂ of 3.4 that is too damped to count as a plasmon. With such a loss a zero counts only if its width is under a fifth of its energy, and this one's width is 2.99 eV. That polarisation has no plasmon up to 24 eV.", "For light polarised across c, the ε₂ of the transitions between bands is already over 1 at 0.3 eV, the lowest energy that is looked at, so no onset is given.", "The absorption of a small sphere of it in water has no strong, clear peak between 0.5 and 5 eV, but rises to 69 μm² per μm³ by 5 eV. The sphere's plasmon needs ε₁ near −3.5 and a small ε₂.", "From 0.34 eV to 1.34 eV, ε₁ is negative for one polarisation and positive for another, and that is the widest of several such stretches. But to count as hyperbolic it has to be larger in size than ε₂ in both, and no such range is 0.05 eV wide. Within that stretch it comes nearest at 0.49 eV, where ε is −127 + 176i across c and 43 + 118i along c."]}, "run_times": {"this_property": ["r²SCAN single point with independent-particle optics (4 atoms, 4,800 k-points, 74 bands, k·p interpolation between the k-points, spin-polarised): 5.1 min on 4 vCPUs (Intel Xeon)."]}}